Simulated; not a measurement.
{"formula": "Ca4Bi2O", "space_group": "I4/mmm", "property": "Seebeck coefficient against doping and temperature", "of": {"carriers": "holes"}, "method": {"name": "Boltzmann equation at a constant relaxation time, on HSE06's bands with spin–orbit coupling, as our own script fitted them to its levels and r²SCAN's", "program": "The DFT code and BoltzTraP2 26.3.1", "known_error": "In our tests on 16 doped crystals with gaps under 1 eV in r²SCAN, it missed 66 measured coefficients by 20 μV/K in the median, and nine in ten by under 70. Our checks add no k-points between the lines that a note describes, so a value can occasionally be off by several times what they show, above all where many bands cross near an edge, as in a supercell."}, "notes": ["Each mass is that of one parabolic band with as many holes and the same conductivity or Seebeck coefficient. Those are of the holes alone, and count the undoped crystal's own among them.", "The values without an axis are for grains of all orientations side by side.", "While one sign of carrier conducts, the coefficient depends on how the relaxation time changes with energy, and not on its length. The second set of values has scattering in proportion to the density of states, which in doped crystals missed measurements by more, nearly always falling short, and sometimes had the wrong sign.", "The highest power factor is sought among the dopings of 10¹⁷ to 10²¹ per cm³ that give the coefficient the carriers' own sign, and leave the Fermi level within 0.5 eV of the gap.", "Doping only moves the Fermi level in the static crystal's bands, which is crude at 10²¹ per cm³. Phonon drag and polarons are left out, and whether the crystal can be so doped or so heated isn't calculated.", "The remaining notes are on the crystal's structure and ground state.", "Without spin–orbit coupling, the gap in r²SCAN+rVV10 of a compound of Pb, Bi or Po can be far wider than the real one, as it is in PbTe and Bi₂Te₃.", "With spin–orbit coupling a gap in r²SCAN+rVV10 is usually too narrow, so it needn't be nearer the real one than the gap without."], "caution": "Some of these results are doubtful; see the notes after them.", "values": {"net_doping_per_cm3": [1e+18, 1e+19, 1e+20, 1e+21], "seebeck_coefficient_microvolt_per_K": {"300 K": [378, 192, 60, null], "600 K": [474, 280, 115, null], "900 K": [513, 336, 158, null]}, "seebeck_coefficient_with_scattering_by_density_of_states_microvolt_per_K": {"300 K": [315, 141, 29, null], "600 K": [412, 220, 65, null], "900 K": [442, 271, 98, null]}, "seebeck_coefficient_by_axis_microvolt_per_K": {"a": {"300 K": [374, 190, 60, null], "600 K": [472, 278, 115, null], "900 K": [509, 336, 158, null]}, "c": {"300 K": [389, 198, 61, null], "600 K": [478, 283, 115, null], "900 K": [525, 337, 157, null]}}, "conductivity_over_relaxation_time_1e18_per_ohm_m_s": {"300 K": [0.1, 1.0, 8.7, null], "600 K": [0.094, 0.92, 8.3, null], "900 K": [0.088, 0.84, 7.7, null]}, "conductivity_over_relaxation_time_by_axis_1e18_per_ohm_m_s": {"a": {"300 K": [0.12, 1.1, 9.6, null], "600 K": [0.1, 1.0, 9.1, null], "900 K": [0.098, 0.94, 8.5, null]}, "c": {"300 K": [0.074, 0.76, 6.9, null], "600 K": [0.072, 0.71, 6.5, null], "900 K": [0.067, 0.66, 6.0, null]}}, "undoped_seebeck_coefficient_microvolt_per_K": {"600 K": 6, "900 K": 27}, "undoped_seebeck_coefficient_with_scattering_by_density_of_states_microvolt_per_K": {"600 K": -173, "900 K": -81}, "undoped_seebeck_coefficient_by_axis_microvolt_per_K": {"a": {"600 K": -86, "900 K": -39}, "c": {"600 K": 444, "900 K": 321}}, "undoped_conductivity_over_relaxation_time_1e18_per_ohm_m_s": {"600 K": 0.00063, "900 K": 0.02}, "undoped_conductivity_over_relaxation_time_by_axis_1e18_per_ohm_m_s": {"a": {"600 K": 0.00078, "900 K": 0.024}, "c": {"600 K": 0.00033, "900 K": 0.011}}, "undoped_carriers_of_each_sign_per_cm3": {"600 K": 3300000000000000.0, "900 K": 1.2e+17}, "fermi_level_below_the_valence_band_top_eV": {"300 K": [-0.04, 0.03, 0.17, null], "600 K": [-0.15, -0.02, 0.16, null], "900 K": [-0.28, -0.1, 0.13, null]}, "conductivity_mass_in_electron_masses": {"300 K": [0.27, 0.28, 0.32, null], "600 K": [0.3, 0.3, 0.34, null], "900 K": [0.33, 0.33, 0.37, null]}, "seebeck_mass_in_electron_masses": {"300 K": [0.41, 0.42, 0.44, null], "600 K": [0.43, 0.43, 0.46, null], "900 K": [0.45, 0.45, 0.47, null]}, "highest_power_factor_over_relaxation_time_1e10_W_per_m_K2_s": {"300 K": 4.1, "600 K": 11, "900 K": 19}, "doping_at_that_power_factor_per_cm3": {"300 K": 2e+19, "600 K": 7e+19, "900 K": 1e+20}, "seebeck_coefficient_at_that_power_factor_microvolt_per_K": {"300 K": 133, "600 K": 135, "900 K": 138}, "gap_of_these_bands_eV": 0.87}, "structure": {"cell": {"a": 4.714, "c": 16.432}, "sites": [["Ca", "4c", 0, 0.5, 0], ["Ca", "4e", 0, 0, 0.1632], ["Bi", "4e", 0, 0, 0.3594], ["O", "2a", 0, 0, 0]], "relaxed_in": "r²SCAN+rVV10", "starting_structure": "a calculated one from the Open Quantum Materials Database"}, "ground_state": {"method": "r²SCAN+rVV10", "program": "dft", "energy_above_hull_meV_per_atom": 0, "magnetic_order": "none"}, "notes_on_the_results": {"notes": ["The bands are r²SCAN's, corrected by a fit to HSE06's own levels at 46 k-points. Near the edges the fit misses a point that is left out of it by about 5 meV, on average.", "The bands have a gap of 0.87 eV, against a gap of 0.65 eV in r²SCAN with spin–orbit coupling.", "Within 0.3 eV of their top, the valence bands have maxima at Γ (one valley) and at Γ (one valley, 0.02 eV lower).", "The sums count the calculated bands' states within 1.2 eV of the band edges, with BoltzTraP2's limit on the Fermi function's argument (fd._FD_XMAX) set to 60. For the second set, our script finds the mean squared velocity at each energy in bins of 0.005 meV, on up to eight randomly shifted k-meshes.", "BoltzTraP2 interpolated the bands from 280 k-points that symmetry leaves distinct, and misses further points near the edges by about 1 meV. The crystal's lattice planes lie up to 8.2 Å apart, so each k-point near a band edge was put on a line of 12 across the zone, at right angles to those planes. As a check, the sums were repeated with lines of half as many, and with a Fourier series that is smoother from one line to the next, each time with other random shifts. That changes the given tables of Seebeck coefficients and conductivities by 2% or less, with a coefficient's size taken as at least 86 μV/K and at most 500.", "The undoped crystal's own electrons and holes change the coefficient by 10 μV/K or more up to 10¹⁸ per cm³ at 900 K, and the second set's often at heavier doping and lower temperature too. Those values hang on the gap, and on giving electrons and holes the same relaxation time.", "The undoped values hang on the gap, and the coefficient above all on the assumption that electrons and holes have the same relaxation time. At 600 and 900 K the two sets disagree even in its sign, so the bands alone don't settle it. At 600 K they hold only for a perfect crystal, since a real one's defects can outnumber so few carriers. At 300 K so few carriers cross the gap that they aren't given.", "A null Seebeck coefficient at one doping is where the Fermi level would lie over 0.5 eV beyond the gap, which wasn't calculated.", "The remaining notes are on the crystal's structure and ground state.", "The crystal's relaxation began in space group I4mm with 7 atoms in the primitive cell, and ended within 0.03 Å of the higher symmetry of space group I4/mmm."]}, "run_times": {"this_property": ["r²SCAN single point, 2 runs (7 atoms): 4 s (75 k-points) and 6 s (243 k-points) on 4 vCPUs (AMD EPYC).", "r²SCAN single point with band energies, 3 runs (7 atoms, 75 k-points): from 5 s (bands at 12 k-points) to 10 s (bands at 6 k-points) on 4 vCPUs (AMD EPYC), summing to 23 s.", "r²SCAN+SOC single point with band energies, 4 runs (7 atoms, 75 k-points): from 11 s (bands at 23 k-points) to 16 s (bands at 48 k-points) on 16 vCPUs (AMD EPYC), summing to 51 s.", "r²SCAN+SOC single point with band energies, 2 runs (7 atoms, 75 k-points): 20 s (bands at 8 k-points) and 23 s (bands at 12 k-points) on 4 vCPUs (AMD EPYC).", "Gaussian-process model of a hybrid's correction to the bands, 3 runs: 1 s each on 4 vCPUs (Intel Xeon), summing to 3 s.", "HSE06+SOC single point with band energies, 2 runs (7 atoms, 32 k-points, light settings): 1.7 min (bands at 17 k-points) and 2.0 min (bands at 21 k-points) on 16 vCPUs (AMD EPYC).", "r²SCAN+SOC single point with band energies (7 atoms, 75 k-points, bands at 165 k-points): 51 s on 16 vCPUs (Intel Xeon).", "BoltzTraP2, band interpolation and Boltzmann transport, 3 runs (7 atoms, 8 bands): from 14 s to 27 s (both of those: 280 irreducible k-points) on 4 vCPUs (AMD EPYC), summing to 62 s.", "BoltzTraP2, band interpolation and search for valleys (7 atoms, 8 bands, 121 irreducible k-points): 7 s on 4 vCPUs (AMD EPYC).", "Together these used 96 vCPU-minutes."]}}